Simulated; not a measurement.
{"formula": "P2O5", "space_group": "Pnma", "property": "point defect", "of": {"defect": "C on O's site", "site": ["O", "8d", 0.1299, 0.0017, 0.2905]}, "method": {"name": "DD-RSH-CAM supercell at one k-point, with the atoms held where r²SCAN+rVV10 left them after a search in PBEsol, and corrected for its size", "program": "VASP 6.6.1, with our DFT code for the band gap and the permittivities, and pydefect 0.10.1 for the correction", "known_error": "Four deep acceptors' levels were 0.4 to 1.2 eV deeper than measured."}, "notes": ["Charges from +2 to −2 were calculated, in a supercell of 112 atoms whose images lie 11.5 Å apart. There, at one mean-value k-point, away from Γ, VASP relaxed 17 defect structures with PBEsol, and then, with r²SCAN+rVV10, the best at each charge that the defect held. A relaxation stops, often at its first step in the second functional, once it is predicted to gain under 4 meV more in the first or 8 meV in the second, and that gain is counted. One that runs out of steps may have up to 50 meV left. The size correction (after Kumagai and Oba) uses a static permittivity of 4.0 to 7.3 by axis. Of three sites it is on the one that is lowest at a charge of −2, by 0.00 and 3.73 eV in PBEsol. Its other charges were started only there, and on another site its levels may differ. Of the four sites that O has, only three were calculated.", "Only the nearest neighbours are listed, so longer bonds may be left out.", "The remaining notes are on the crystal's structure and ground state.", "The gap in r²SCAN+rVV10 is typically 20 to 30% too narrow, by our tests."], "caution": "Some of these results are doubtful; see the notes after them.", "structure": {"cell": {"a": 9.1, "b": 4.899, "c": 7.108}, "sites": [["P", "4c", 0.0943, 0.25, 0.1581], ["P", "4c", 0.2619, 0.25, 0.7972], ["O", "4c", 0.1425, 0.25, 0.6635], ["O", "4c", 0.2257, 0.25, 0.0146], ["O", "4c", 0.4443, 0.25, 0.4133], ["O", "8d", 0.1299, 0.0017, 0.2905]], "relaxed_in": "r²SCAN+rVV10", "starting_structure": "a measured one from the Crystallography Open Database"}, "values": {"host_band_gap_eV": 10.22, "stable_charges": [2, 1, 0, -1, -2], "transition_levels": [{"charges": "+2/+1", "above_valence_band_eV": 1.98, "below_conduction_band_eV": 8.24}, {"charges": "+1/0", "above_valence_band_eV": 4.7, "below_conduction_band_eV": 5.53}, {"charges": "0/-1", "above_valence_band_eV": 6.44, "below_conduction_band_eV": 3.78}, {"charges": "-1/-2", "above_valence_band_eV": 6.92, "below_conduction_band_eV": 3.3}]}, "ground_state": {"method": "r²SCAN+rVV10", "program": "our DFT code", "energy_above_hull_meV_per_atom": 0, "magnetic_order": "none"}, "notes_on_the_results": {"notes": ["VASP then ran DD-RSH-CAM on five of the defect's structures and on the perfect cell, with the atoms held. Those are the states that were stable in r²SCAN or might become so, and the hybrid hasn't tested any other charge. The valence-band top is the perfect cell's highest level, moved by r²SCAN's step from its k-point to the true top, and the gap of 10.2 eV is DD-RSH-CAM's by our DFT code. DD-RSH-CAM's share of exact exchange falls from 100% at short range to 38% at long range, which is the inverse of the crystal's electronic permittivity, and is half way between at 0.3 Å.", "As the Fermi level rises through the gap, the defect's charge goes from +2 to +1, then 0, then −1, then −2. (+2/+1) lies 1.98 eV above the valence-band top and 8.24 eV below the conduction-band bottom. (+1/0) lies 4.70 eV above the valence-band top and 5.53 eV below the conduction-band bottom. (0/−1) lies 6.44 eV above the valence-band top and 3.78 eV below the conduction-band bottom. (−1/−2) lies 6.92 eV above the valence-band top and 3.30 eV below the conduction-band bottom.", "Counting from the valence-band top, the study from r²SCAN+rVV10's energies, in HSE06's gap of 7.4 eV, has (+2/+1) at 0.62 eV; (+1/0) at 2.95 eV; (0/−1) at 4.46 eV; (−1/−2) at 5.04 eV. That puts (+2/+1) 6.81 eV, (+1/0) 4.49 eV, (0/−1) 2.97 eV and (−1/−2) 2.40 eV below HSE06's conduction-band bottom.", "At a charge of −2, it has 2 P at 1.58 Å, where O had 2 P at 1.58 Å, and lies 0.3 Å off the site. At a charge of −1, with one unpaired electron and 88% of the atoms' spin on one O and one C, it has 1 O at 1.30 Å and 2 P at 1.72 Å, where O had 2 P at 1.58 Å, and lies 0.3 Å off the site, and one O atom has moved 1.4 Å towards the defect's site. At a charge of 0, it has 1 O at 1.49 Å and 2 P at 1.70 Å, where O had 2 P at 1.58 Å, and lies 0.8 Å off the site. At a charge of +1, with one unpaired electron and 74% of the atoms' spin on one C, it has 1 O at 1.41 Å, where O had 2 P at 1.58 Å (of which 2 P are now 1.80 Å away), and lies 0.8 Å off the site. At a charge of +2, it has 1 O at 1.32 Å, where O had 2 P at 1.58 Å (of which 2 P are now 1.88 Å away), and lies 0.8 Å off the site, and 2 O atoms have moved 0.6 to 0.8 Å towards the defect's site.", "At a charge of −1, DD-RSH-CAM leaves a force of 3.0 eV/Å, net of any in the perfect cell, on an atom, so that state might gain up to some tenths of an eV by relaxing.", "In the study in r²SCAN, the last hole at a charge of +2 is bound hardly more deeply, if at all, than one that traps itself in the perfect crystal, which gains 1.09 eV with its self-interaction avoided. So it may belong or pass to the host, and that charge may not be stable. In our tests on nine oxides of Zn, Cd or main-group metals, DD-RSH-CAM's gap was always wider than the measured one, by 0.7 eV on average. So this gap may be too wide, and levels may lie nearer one edge or both than is given."]}, "run_times": {"this_property": ["Our DFT code, r²SCAN DFPT permittivity and Born charges with their ground state (28 atoms, 36 k-points, further k-points of its own for the field's response): 15 s on 16 vCPUs (AMD EPYC).", "Our DFT code, RPA@r²SCAN dielectric matrix at one q-point with its ground state (28 atoms, 2 k-points, 1,322 empty bands, 150 eV screening cutoff): 39 s on 16 vCPUs (Intel Xeon).", "Our DFT code, DD-RSH-CAM single point (28 atoms, 16 k-points): 55 s on 16 vCPUs (AMD EPYC).", "Our DFT code, DD-RSH-CAM's screened stand-in single point with band energies (28 atoms, 16 k-points, bands at 2 k-points): 71 s on 16 vCPUs (AMD EPYC).", "Our DFT code, r²SCAN single point, 2 runs (28 atoms): 11 s (36 k-points) and 23 s (120 k-points) on 4 vCPUs (Intel Xeon 6975P-C).", "Our DFT code, r²SCAN single point with band energies, 3 runs (28 atoms): from 11 s (72 k-points, bands at 4 k-points) to 34 s (36 k-points, bands at 65 k-points) on 4 vCPUs, summing to 62 s.", "Our DFT code, HSE06 single point with band energies (28 atoms, 16 k-points, bands at 2 k-points): 65 s on 16 vCPUs (AMD EPYC).", "Our DFT code, r²SCAN DFPT Γ-point phonons, permittivity and Born charges with their ground state (28 atoms, 36 k-points, further k-points of its own for the field's response): 40 s on 16 vCPUs (AMD EPYC).", "pydefect, finite-size charge corrections, 22 runs: 2 to 4 s each on 4 vCPUs (AMD EPYC), summing to 50 s.", "Its runs, timed or not, include those on the perfect crystal, and the semilocal search for the defect's structures."]}}